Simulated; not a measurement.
{"formula": "Sc3Se3S", "space_group": "I4_132", "property": "optical response and colour of a metal", "method": {"name": "r²SCAN", "program": "dft", "known_error": "In our tests on 21 metals, its reflectance near 633 nm missed the measured one by 4 percentage points in the median, but by 19 to 28 in copper, TiN and AuAl₂, and in an earlier test by 38 in VN."}, "notes": ["The spectrum is that of independent particles, without local fields or spin–orbit coupling. The free electrons' damping isn't calculated, but taken as 0.1 eV. The transitions between bands are smeared by 0.1 eV, and their lifetimes, which would smooth peaks and dips, are left out.", "A reflectance is a flat surface's at normal incidence, and the colour is that of its mirror reflection in daylight. They and ε are means over polarisations. The film is free-standing and has that mean ε, and the sunlight is AM1.5G. The sphere is far smaller than the wavelength, and a value for a range is a mean over photon energy.", "The lowest plasmon is taken as the first energy at which ε₁ rises through zero with an ε₂ under 2, or under 5 if that zero is sharp. The strongest peak of energy loss can lie far higher."], "values": {"unscreened_plasma_energy_of_free_electrons_eV": 2.74, "lowest_plasmon_eV": 1.19, "interband_onset_eV": null, "width_of_clear_window_above_plasmon_eV": 0.0, "reflectance_percent": {"450 nm": 32, "550 nm": 33, "633 nm": 23, "650 nm": 21}, "permittivity_at_633_nm": {"ε1": 7.9, "ε2": 0.84}, "interband_ε2": {"0.5 eV": 13, "0.75 eV": 5.6, "1 eV": 2.3, "1.25 eV": 1.1, "1.5 eV": 0.83, "2 eV": 0.81, "3 eV": 7.2, "5 eV": 8.0}, "colour_CIELAB": {"L*": 62, "a*": -9, "b*": -1, "C*": 9}, "sunlight_absorbed_by_an_opaque_piece_percent": 69, "daylight_through_a_10_nm_film_percent": 57, "absorption_of_a_small_sphere_in_water_um2_per_um3": {"400 to 700 nm": 8.8, "700 to 1350 nm": 12}, "mean_interband_ε2_from_800_to_2500_nm": 3.6}, "structure": {"cell": {"a": 10.724}, "sites": [["Sc", "24g", 0.125, 0.1259, 0.3759], ["Se", "24h", 0.125, 0.3744, 0.8756], ["S", "8a", 0.125, 0.125, 0.125]], "relaxed_in": "r²SCAN", "starting_structure": "a calculated one from the Alexandria database"}, "ground_state": {"method": "r²SCAN", "program": "dft", "energy_above_hull_meV_per_atom": 28, "magnetic_order": "none"}, "notes_on_the_results": {"notes": ["With the transitions between bands, the lowest plasmon lies at 1.19 eV, where the mean ε₁ rises through zero and ε₂, with the free electrons' part, is 1.7.", "Up to 8 eV, the mean ε₂ of the transitions between bands has local peaks of 7.8 at 2.9 eV and 8.0 at 5.0 eV. It is already over 1 at 0.3 eV, the lowest energy that is looked at, so no onset is given. But it falls under 1 higher up. Counting only energies below 5 eV, it stays there longest from 1.31 eV, and that stretch ends at 2.05 eV. It is over 1 at the plasmon, so no clear window, in which it would stay under 1, opens there.", "Between 0.5 and 5 eV, a small sphere of it in water absorbs with its most prominent peak at 1.04 eV, where its cross-section for each volume is 39 μm² per μm³ and ε is −2.8 + 2.7i. The sphere's plasmon needs ε₁ near −3.5 and a small ε₂.", "The remaining notes are on the crystal's structure and ground state.", "The ground state's Fermi level lies about 0.9 eV above a gap of about 0.8 eV, with 4 electrons between them for every 28 atoms."]}, "run_times": {"this_property": ["r²SCAN single point with independent-particle optics (28 atoms, 5×5×5 k-mesh, 233 empty bands, k·p interpolation between the k-points): 98 s on one H100 GPU."]}}